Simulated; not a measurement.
{"formula": "AuSn4", "space_group": "Ccce", "property": "phonon spectrum", "method": {"name": "harmonic phonons by finite displacements in r²SCAN", "program": "The DFT code for the forces and phonopy 4.13 for the interpolation, with our own scripts for the force constants and sums", "known_error": "In our tests on crystals that r²SCAN makes metals without moments, the entropy at 298 K was typically 2% from the measured one and at worst 13% too low (13 crystals), the highest optical frequency at Γ, without any longitudinal shift, typically 4% and at worst 14% (14), and the zone's boundary wasn't tested."}, "notes": ["The force constants are from frozen waves at 6 distinct wavevectors, on a superlattice that is at least 13 Å across. The softest waves were calculated again with more k-points.", "The electrons are smeared by 0.15 eV, which weakens any anomaly that comes from the Fermi surface.", "The sums over the modes are given whether or not the crystal survives to each temperature, and leave out anharmonicity, thermal expansion and the electrons' part.", "The k-points can move a metal's low modes far: in our tests a denser mesh raised one by half in one metal, and made a large imaginary one real in another.", "An instability that the Fermi surface causes between the calculated wavevectors could be missed, as could a weak one to a uniform strain.", "The Debye temperature is that of a Debye spectrum with the same mean frequency, and can lie far from the usual one, which rests on the sound waves.", "The dispersion's lines are in the reciprocal axes of the conventional cell, and run from Γ up to the wave that doubles the primitive cell. A point with * is interpolated, which is least sure for the lowest branches, and can make a real mode imaginary.", "Wavevectors q are in the reciprocal axes of the conventional cell. After ≡ comes the shortest equivalent one.", "The values leave out spin–orbit coupling.", "The remaining notes are on the crystal's structure and ground state.", "r²SCAN puts grey tin, the reference for Sn, about 0.1 eV per atom too far below white tin, the metal (against the real difference in Mehl et al., arXiv:2010.07168). So a metal's formation energy can be about 0.1 eV too high for each Sn atom, as our fit to measured intermetallics also finds, with a wide scatter. That changes its energy above the hull only where elemental Sn is a competing phase."], "values": {"has_imaginary_modes": false, "highest_frequency_cm-1": 137, "optical_frequencies_at_gamma_cm-1": [31, 39, 43, 46, 53, 60, 61, 62, 67, 69, 69, 72, 76, 89, 96, 100, 107, 110, 114, 115, 117, 120, 124, 125, 129, 131, 137], "frequencies_at_zone_boundary_cm-1": {"q = (1, 0, 0) ≡ (0, 1, 0)": [17, 18, 35, 43, 45, 51, 52, 53, 56, 60, 60, 64, 65, 71, 76, 78, 102, 103, 109, 112, 112, 114, 116, 116, 119, 120, 120, 122, 128, 130], "q = (0, 0, 1/2)": [25, 25, 35, 35, 45, 45, 48, 48, 62, 62, 63, 63, 76, 76, 77, 77, 98, 98, 98, 98, 107, 107, 114, 114, 124, 124, 128, 128, 131, 131], "q = (1/2, 1/2, 0)": [31, 31, 39, 39, 41, 41, 48, 48, 57, 57, 69, 69, 73, 73, 88, 88, 98, 98, 102, 102, 111, 111, 114, 114, 117, 117, 125, 125, 129, 129], "q = (1, 0, 1/2) ≡ (0, 1, 1/2)": [36, 36, 39, 39, 43, 43, 45, 45, 56, 56, 67, 67, 75, 75, 92, 92, 99, 99, 102, 102, 114, 114, 119, 119, 120, 120, 122, 122, 126, 126], "q = (1/2, 1/2, 1/2)": [37, 37, 38, 38, 42, 42, 50, 50, 53, 53, 68, 68, 75, 75, 80, 80, 98, 98, 107, 107, 110, 110, 117, 117, 120, 120, 125, 125, 131, 131]}, "dispersion_cm-1": {"(ζ, 0, 0)": {"ζ = 0": [0, 0, 0, 31, 39, 43, 46, 53, 60, 61, 62, 67, 69, 69, 72, 76, 89, 96, 100, 107, 110, 114, 115, 117, 119, 124, 125, 129, 131, 137], "ζ = 1/2*": [29, 39, 39, 40, 40, 40, 41, 52, 55, 57, 64, 71, 72, 78, 84, 94, 95, 95, 102, 105, 111, 111, 114, 114, 115, 118, 124, 126, 129, 131], "ζ = 1": [17, 18, 35, 43, 45, 51, 52, 53, 56, 60, 60, 64, 65, 71, 76, 78, 102, 103, 109, 112, 112, 114, 116, 116, 119, 120, 120, 122, 128, 130]}, "(0, ζ, 0)": {"ζ = 0": [0, 0, 0, 31, 39, 43, 46, 53, 60, 61, 62, 67, 69, 69, 72, 76, 89, 96, 100, 107, 110, 114, 115, 117, 119, 124, 125, 129, 131, 137], "ζ = 1/2*": [11, 14, 35, 37, 38, 41, 51, 54, 57, 60, 62, 66, 69, 70, 73, 76, 98, 99, 99, 109, 113, 115, 115, 116, 119, 122, 125, 127, 127, 134], "ζ = 1": [17, 18, 35, 43, 45, 51, 52, 53, 56, 60, 60, 64, 65, 71, 76, 78, 102, 103, 109, 112, 112, 114, 116, 116, 119, 120, 120, 122, 128, 130]}, "(0, 0, ζ)": {"ζ = 0": [0, 0, 0, 31, 39, 43, 46, 53, 60, 61, 62, 67, 69, 69, 72, 76, 89, 96, 100, 107, 110, 114, 115, 117, 119, 124, 125, 129, 131, 137], "ζ = 1/4*": [12, 22, 34, 35, 37, 43, 46, 51, 56, 59, 65, 67, 69, 73, 74, 84, 88, 98, 99, 105, 107, 109, 117, 118, 121, 123, 126, 130, 130, 135], "ζ = 1/2": [25, 25, 35, 35, 45, 45, 48, 48, 62, 62, 63, 63, 76, 76, 77, 77, 98, 98, 98, 98, 107, 107, 114, 114, 124, 124, 128, 128, 131, 131]}}, "density_of_states": {"bin_width_cm-1": 10, "percent_of_modes": [0, 1, 3, 9, 12, 9, 7, 8, 4, 7, 8, 15, 14, 3]}, "mean_frequency_cm-1": 83, "mean_frequency_by_element_cm-1": {"Au": 70, "Sn": 86}, "debye_temperature_of_the_mean_frequency_K": 158, "widest_gap_cm-1": 0, "zero_point_energy_meV_per_atom": 15.4, "vibrational_free_energy_meV_per_atom": {"50 K": 13, "100 K": 4, "200 K": -31, "298 K": -78, "600 K": -267, "1000 K": -577}, "vibrational_entropy_J_per_K_mol_atoms": {"50 K": 11.5, "100 K": 24.8, "200 K": 40.9, "298 K": 50.7, "600 K": 68.0, "1000 K": 80.7}, "isochoric_heat_capacity_J_per_K_mol_atoms": {"50 K": 15.8, "100 K": 21.9, "200 K": 24.1, "298 K": 24.6, "600 K": 24.8, "1000 K": 24.9}, "isochoric_specific_heat_at_298_K_J_per_g_K": 0.183, "mean_on_site_force_constant_N_per_m": {"Au": 71, "Sn": 59}, "rms_displacement_along_one_axis_at_298_K_Å": {"Au": 0.13, "Sn": 0.134}, "rms_displacement_along_one_axis_at_0_K_Å": {"Au": 0.04, "Sn": 0.046}, "rms_displacement_by_axis_at_298_K_Å": {"Au": {"a": 0.124, "b": 0.143, "c": 0.121}, "Sn": {"a": 0.131, "b": 0.137, "c": 0.136}}}, "measured": ["Measured on AuSn4 (phase not stated): standard entropy 59.9 cal/(mol K), or 50.1 J/(K·mol of atoms) (298.15 K).", "Measured on AuSn4 (phase not stated): standard entropy 59.9 cal/(mol K) (298.15 K)."], "structure": {"origin_choice": 2, "cell": {"a": 6.577, "b": 11.854, "c": 6.538}, "sites": [["Au", "4a", 0, 0.25, 0.25], ["Sn", "16i", 0.1647, 0.1194, 0.5852]], "relaxed_in": "r²SCAN", "starting_structure": "a calculated one from the Materials Project"}, "ground_state": {"method": "r²SCAN", "program": "dft", "energy_above_hull_meV_per_atom": 85, "magnetic_order": "none"}, "notes_on_the_results": {"notes": ["The zone's boundary is listed only where a wave doubles the cell. The softest mode there has 74% of its kinetic energy on Sn and 26% on Au, and moves the atoms mostly along c.", "The spectrum has no gap wider than 6 cm⁻¹."]}, "run_times": {"this_property": ["r²SCAN single point, 42 runs: from 17 s (10 atoms, 480 k-points) to 2.1 min (20 atoms, 480 k-points) on 16 vCPUs, summing to 64 min.", "phonopy, phonon spectrum and thermal properties from given force constants (10 atoms): 2 s on 4 vCPUs (AMD EPYC).", "phonopy, phonon density of states from given force constants (10 atoms): 2 s on 4 vCPUs (AMD EPYC).", "phonopy, phonon dispersion from given force constants (10 atoms): 2 s on 4 vCPUs (AMD EPYC).", "Together these used 17 vCPU-hours."]}}